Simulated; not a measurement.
{"formula": "Mg4MnTe4Se", "space_group": "I-4", "property": "dielectric response", "method": {"name": "r²SCAN+rVV10 finite displacements for the vibrations and the Born charges, by forces and Berry phases, and HSE06 perturbation theory for the electronic permittivity, at 0 K, in its magnetic order", "program": "dft", "known_error": "In our tests of this method on magnetic insulators in which HSE06 gave a value, most of them with a U, the electronic permittivity was typically 5% from the measured one (12 crystals, whose mean errors reached 10%), and the static one typically 7% (15, many measured at room temperature, whose mean errors reached 21%)."}, "notes": ["The indices and the reflectance, at normal incidence, hold well below the gap and above the vibrations, and the polarisability is by Clausius and Mossotti's relation. A single permittivity is a mean over directions, and the single index and the reflectance follow from the mean electronic permittivity. The principal indices are listed lowest first, and the birefringence is their spread.", "Tensors have x along a and y in the plane of a and b, and a Born tensor is that of the atom at its site's listed position, with a row for each direction of the field.", "The listed frequencies are harmonic, at Γ and transverse, with each degenerate set given once. Stability away from Γ wasn't calculated.", "The static permittivity is for a cell that keeps its shape, so it leaves out any part from a piezoelectric strain.", "The values leave out spin–orbit coupling.", "The remaining notes are on the crystal's structure and ground state.", "Without a U, the gap in r²SCAN+rVV10 of a compound with moments on an open d shell can be several times too narrow.", "With spin–orbit coupling a gap in r²SCAN+rVV10 is usually too narrow, so it needn't be nearer the real one than the gap without.", "r²SCAN+rVV10 can choose the wrong magnetic order, or give one to a crystal that really has none."], "caution": "Some of these results are doubtful; see the notes after them.", "values": {"static_permittivity": 7.33, "electronic_permittivity": 5.05, "ionic_permittivity": 2.27, "refractive_index": 2.25, "principal_refractive_indices": [2.247, 2.248, 2.248], "birefringence": 0.001, "reflectance_below_the_gap": 0.148, "electronic_polarisability_Å3_per_formula_unit": 43.0, "static_permittivity_tensor": [[7.33, 0, 0], [0, 7.33, 0], [0, 0, 7.33]], "electronic_permittivity_tensor": [[5.06, 0, 0], [0, 5.06, 0], [0, 0, 5.05]], "born_charges_e": [{"site": "Mg", "mean": 1.94, "tensor": [[1.9, 0.07, 0.08], [0.07, 1.98, 0.02], [-0.11, 0.01, 1.94]]}, {"site": "Mn", "mean": 1.73, "tensor": [[1.74, -0.01, 0], [0.01, 1.74, 0], [0, 0, 1.72]]}, {"site": "Te", "mean": -1.84, "tensor": [[-1.77, 0.06, 0.01], [0.07, -1.9, -0.1], [0.05, -0.1, -1.85]]}, {"site": "Se", "mean": -2.12, "tensor": [[-2.13, 0.02, 0], [-0.02, -2.13, 0], [0, 0, -2.09]]}], "infrared_active_frequencies_cm-1": [62, 63, 78, 78, 125, 128, 188, 190, 239, 240, 251, 255, 263, 265], "permittivity_that_each_adds": [0.0, 0.0, 0.0, 0.0, 0.0, 0.0, 0.13, 0.27, 0.7, 0.26, 0.01, 0.26, 0.11, 0.54], "other_optical_frequencies_cm-1": [62, 75, 118, 230, 243, 286], "highest_polar_longitudinal_frequency_cm-1": 299}, "structure": {"cell": {"a": 9.968, "c": 6.315}, "sites": [["Mg", "8g", 0.0946, 0.3089, 0.4828], ["Mn", "2a", 0, 0, 0], ["Te", "8g", 0.0989, 0.7985, 0.7536], ["Se", "2c", 0, 0.5, 0.25]], "relaxed_in": "r²SCAN+rVV10", "starting_structure": "a calculated one, made by putting other elements into a structure from the Materials Project or the Crystallography Open Database and relaxing it with the learned potential PET-OMat"}, "ground_state": {"method": "r²SCAN+rVV10", "program": "dft", "energy_above_hull_meV_per_atom": 21, "magnetic_order": "antiferromagnetic"}, "notes_on_the_results": {"notes": ["Those differ slightly, which adds to the error of any difference between the runs, and can by itself fail a check.", "Perturbation theory here doesn't take r²SCAN with spin, so the electronic permittivity is HSE06's, on the same structure. The field's k-mesh was a little too coarse. So HSE06's response is corrected by half of the change that PBEsol+U shows from that mesh to a converged one, since HSE06's electronic permittivity changed by about that share in our tests. Uncorrected, the mean electronic permittivity is 4.92.", "Of the 2.27 that the ions add to the mean permittivity, 0.70 comes from the vibration at 239 cm⁻¹ (kinetic energy 85% Mg and 15% Te), 0.54 from that at 265 cm⁻¹ (80% Mg and 18% Se) and 0.27 from that at 190 cm⁻¹ (71% Mn and 28% Te). The lowest vibration that adds 0.1 or more is at 188 cm⁻¹ (72% Mn and 28% Te), and adds 0.13. The polar vibrations' mean frequency, weighted by what each adds and taken over inverse squares, is 235 cm⁻¹.", "The lowest optical vibration's kinetic energy is 83% Te and 17% Mg, and the highest one's 99% Mg.", "For comparison, the crystal was relaxed again and calculated wholly in PBEsol, with a U of 3.9 eV on Mn, without dispersion forces. Its volume there is 0.5% larger. Its gap on the k-mesh is then 2.23 eV. That gives a mean electronic permittivity of 5.69 and a static one of 8.05, with the lowest vibration at 57 cm⁻¹. That relaxation, and any run in PBEsol with phonons or Berry phases, count in this record's times, but not in its values.", "The remaining notes are on the crystal's structure and ground state.", "The ground state's band edges weren't searched for again with spin–orbit coupling, so its gap with that may be too wide."]}, "run_times": {"this_property": ["r²SCAN+rVV10 finite-difference Γ-point phonons with their ground state (20 atoms, 24 k-points, spin-polarised): 25 s on one H100 GPU.", "r²SCAN+rVV10 single point with Berry-phase polarisation, 11 runs (20 atoms, 45 k-points, spin-polarised): 37 s to 4.5 min each on 4 vCPUs, summing to 25 min.", "r²SCAN+rVV10 single point with Berry-phase polarisation (20 atoms, 45 k-points, spin-polarised): 4 s on one H100 GPU.", "r²SCAN+rVV10 single point with Berry-phase polarisation, 5 runs (20 atoms, 45 k-points, spin-polarised): 18 to 33 s each on 16 vCPUs, summing to 2.2 min.", "HSE06 single point (20 atoms, 8 k-points, spin-polarised): 87 s on 16 vCPUs (AMD EPYC).", "HSE06 DFPT permittivity and Born charges with their ground state (20 atoms, 8 k-points, spin-polarised): 31 min on 32 vCPUs (AMD EPYC).", "PBEsol+U single point, 2 runs (20 atoms, spin-polarised): 14 s (16 k-points) and 28 s (72 k-points) on 4 vCPUs (AMD EPYC 9R45).", "PBEsol+U single point (20 atoms, 72 k-points, spin-polarised): 14 s on 16 vCPUs (AMD EPYC).", "PBEsol+U single point with band energies, 2 runs (20 atoms, 72 k-points, spin-polarised): 25 s (bands at 3 k-points) and 3.0 min (bands at 38 k-points) on 4 vCPUs.", "PBEsol+U single point with band energies, 2 runs (20 atoms, 72 k-points, spin-polarised): 16 s (bands at 3 k-points) and 34 s (bands at 38 k-points) on 16 vCPUs (AMD EPYC).", "PBEsol+U DFPT permittivity and Born charges with their ground state (20 atoms, 8 k-points, spin-polarised): 13 min on 4 vCPUs (Intel Xeon 6975P-C).", "PBEsol+U DFPT permittivity and Born charges with their ground state (20 atoms, 24 k-points, further k-points of its own for the field's response, spin-polarised): 8 s on one H100 GPU.", "PBEsol+U relaxation (20 atoms, 16 k-points, spin-polarised, 4 steps): 13 s on 16 vCPUs (AMD EPYC).", "PBEsol+U DFPT Γ-point phonons, permittivity and Born charges with their ground state (20 atoms, 24 k-points, further k-points of its own for the field's response, spin-polarised): 2.7 min on 16 vCPUs (AMD EPYC).", "Together these used 21 vCPU-hours and 37 s of an H100."]}}